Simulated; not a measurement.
{"formula": "Na2Ti2Si2O9", "space_group": "Pbcn", "property": "orbital make-up of the electronic states", "method": {"name": "r²SCAN, with Löwdin's projections of the states", "program": "our DFT code", "known_error": "In our tests on 61 crystals, our DFT code and VASP agreed within 0.05 eV on a centre and 1 point on a share nine times in ten, but another choice of orbitals often changes a share by 10 to 60% of itself, and typically moves a centre by 0.1 eV, or by 0.3 for an early metal's d and 0.7 for a metal's p."}, "notes": ["Our DFT code projects the states on free atoms' orbitals, made orthogonal by Löwdin's method, and our own script averages over energy, so counts and shares are approximate.", "A shell's centre is the mean energy of the middle 80% of its filled states, over all its element's atoms, and its marks are the means around their 10% and 90% points. Its count includes its share of the bonds, so a formally empty shell has one too.", "What a shell has below the lowest energy that is counted, as in the 2s bands of N, O and F, is left out, so its count can be short.", "Energies are from the valence-band top, and states are counted down to −12 eV. A shell may have gaps between its marks, so its centre is a mean and needn't be a level. Weight in a distant band can pull a mark far out, and the centre too.", "The shares of the highest filled and the lowest empty state are means over any states that are degenerate with them. Those within 0.3 eV can differ, since a flatter band nearby can outweigh that state.", "The rest of the states lies in shells that aren't named, such as most elements' outer s, or in no orbital, as between the atoms. Most metals' empty p shells aren't projected on, so their neighbours' counts and shares take in part of that weight.", "The remaining notes are on the crystal's structure and ground state.", "In a wide-gap oxide of Ti, V, Nb, Ta, Mo or W, the gap in r²SCAN is typically 0 to 15% below the measured edge of absorption, by our tests."], "structure": {"cell": {"a": 8.691, "b": 5.229, "c": 14.486}, "sites": [["Na", "8d", 0.062, 0.1416, 0.1538], ["Ti", "8d", 0.1515, 0.3686, 0.8304], ["Si", "8d", 0.1579, 0.298, 0.527], ["O", "4c", 0, 0.505, 0.25], ["O", "8d", 0.0079, 0.2562, 0.927], ["O", "8d", 0.1659, 0.2984, 0.4157], ["O", "8d", 0.1817, 0.0575, 0.7764], ["O", "8d", 0.2343, 0.437, 0.0676]], "relaxed_in": "r²SCAN", "starting_structure": "a measured one from the Crystallography Open Database"}, "values": {"filled_shells": {"Ti 3d": {"electrons_per_atom": 1.9, "centre_eV": -2.61, "lower_mark_eV": -4.4, "upper_mark_eV": -1.0}, "Si 3p": {"electrons_per_atom": 0.9, "centre_eV": -4.37, "lower_mark_eV": -6.6, "upper_mark_eV": -1.7}, "O 2p": {"electrons_per_atom": 5.1, "centre_eV": -2.2, "lower_mark_eV": -5.1, "upper_mark_eV": -0.4}}, "shares_within_0.3_eV_of_the_valence_band_top_percent": {"O 2p": 96, "Ti 3d": 2, "the rest": 2}, "shares_within_0.3_eV_of_the_conduction_band_bottom_percent": {"Ti 3d": 91, "O 2p": 7, "Si 3p": 1, "the rest": 2}, "shares_of_the_highest_filled_state_percent": {"O 2p": 97, "Ti 3d": 2, "the rest": 1}, "shares_of_the_lowest_empty_state_percent": {"Ti 3d": 92, "O 2p": 5, "Si 3p": 1, "the rest": 2}}, "ground_state": {"method": "r²SCAN", "program": "our DFT code", "energy_above_hull_meV_per_atom": 0, "magnetic_order": "none"}, "run_times": {"this_property": ["Our DFT code, r²SCAN single point with density of states (60 atoms, 45 k-points, 308-point k-mesh for the density of states): 1.9 min on 16 vCPUs (AMD EPYC)."]}}